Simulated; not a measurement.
{"formula": "In2O(TeO3)2", "space_group": "C2/c", "property": "effective masses", "method": {"name": "r²SCAN without spin–orbit coupling or phonons, as the bare bands' conductivity masses, averaged over each edge's carriers at 300 K", "program": "The DFT code and BoltzTraP2 26.3.1", "known_error": "In our tests against HSE06 with spin–orbit coupling, r²SCAN's mean masses were 8% off for the electrons of 12 semiconductors and 13% off for the holes of nine, which were mostly too light."}, "notes": ["A carrier's mass is the harmonic mean over directions.", "The distance to the next band is the least at one k-point, among the states within 0.1 eV of the edge.", "Spin–orbit coupling on its heavy atoms can change the masses markedly.", "Coordinates of k are in the reciprocal axes of the conventional cell.", "The remaining notes are on the crystal's structure and ground state.", "The gap in r²SCAN is typically 20 to 30% too narrow, by our tests."], "structure": {"cell": {"a": 9.394, "b": 8.201, "c": 9.957, "beta": 115.02}, "sites": [["In", "8f", 0.1326, 0.0752, 0.441], ["Te", "8f", 0.214, 0.2536, 0.8015], ["O", "4e", 0, 0.9272, 0.25], ["O", "8f", 0.0991, 0.1209, 0.0789], ["O", "8f", 0.1913, 0.4264, 0.0791], ["O", "8f", 0.2237, 0.2874, 0.3573]], "relaxed_in": "r²SCAN", "starting_structure": "a calculated one from the Alexandria database"}, "values": {"electron_mass_mₑ": 1.3, "electron_masses_by_direction_mₑ": {"at 3° from c": 1.1, "at 3° from the normal to the bc plane": 1.3, "along b": 1.7}, "electron_density_of_states_mass_mₑ": 2.0, "effective_density_of_conduction_states_at_300_K_per_cm3": 6.9e+19, "conduction_bottom_at": "near k = (0.23, 0, 0.35)", "distance_to_the_next_conduction_band_eV": 0.0, "hole_mass_mₑ": 2.2, "hole_masses_by_direction_mₑ": {"along b": 1.9, "at 7° from a": 2.0, "at 7° from the normal to the ab plane": 3.3}, "hole_density_of_states_mass_mₑ": 2.1, "effective_density_of_valence_states_at_300_K_per_cm3": 7.9e+19, "valence_top_at": "Γ", "distance_to_the_next_valence_band_eV": 0.08}, "ground_state": {"method": "r²SCAN", "program": "dft", "energy_above_hull_meV_per_atom": 96, "magnetic_order": "none"}, "run_times": {"this_property": ["r²SCAN single point with band energies, 6 runs (22 atoms, 30 k-points): from 10 s (bands at 55 k-points) to 43 s (bands at 284 k-points) on 16 vCPUs (AMD EPYC), summing to 3.0 min.", "r²SCAN single point with band energies (22 atoms, 30 k-points, bands at 1 k-point): 12 s on 4 vCPUs (AMD EPYC).", "BoltzTraP2, band interpolation and Boltzmann transport (22 atoms, 5 bands, 629 irreducible k-points): 32 s on 4 vCPUs (AMD EPYC).", "Together these used 50 vCPU-minutes."]}}